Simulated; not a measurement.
{"formula": "TiNb2", "space_group": "C2/m", "property": "Bader charges", "method": {"name": "r²SCAN, with Bader's analysis of the density", "program": "our DFT code", "known_error": "In our tests on over 100 crystals, our DFT code's and VASP's mean charges of an element differed by 0.01 e in the median, and by about 0.3 e at most, in perchlorates, where our DFT code's match a calculation with all the electrons."}, "notes": ["Sites are numbered by element in the order of the structure's list, and are given only where an element's atoms differ by 0.05 e or more.", "A Bader charge is not an oxidation state: in a salt it's usually smaller, and in an alloy it also counts how the atoms share the space.", "Our own script averages the atoms' charges, and gives any maximum of the density on a bond between two like atoms of a non-metal or metalloid to those atoms.", "Electrons between the atoms, as in an electride, count as an atom's unless the density has a maximum there."], "structure": {"cell": {"a": 13.285, "b": 3.349, "c": 4.786, "beta": 94.2}, "sites": [["Ti", "4i", 0.085, 0, 0.2137], ["Nb", "4i", 0.2449, 0, 0.7491], ["Nb", "4i", 0.4213, 0, 0.2757]], "relaxed_in": "r²SCAN", "starting_structure": "a calculated one from the Alexandria database"}, "values": {"mean_charges_e": {"Ti": 0.81, "Nb": -0.41}, "charges_of_unlike_sites_e": {"Nb1": -0.27, "Nb2": -0.54}, "mean_basin_volumes_Å3": {"Ti": 12.4, "Nb": 20.3}}, "ground_state": {"method": "r²SCAN", "program": "our DFT code", "energy_above_hull_meV_per_atom": 53, "magnetic_order": "none"}, "run_times": {"this_property": ["Our DFT code, r²SCAN single point with Bader charges (6 atoms, 864 k-points): 39 s on 4 vCPUs (AMD EPYC)."]}}